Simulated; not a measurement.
{"formula": "LuPtBi", "space_group": "F-43m", "property": "sound speeds, the Debye temperature, and rough estimates of the thermal conductivity", "method": {"name": "Christoffel's equation for sound, starting from the crystal as relaxed in r²SCAN+rVV10", "program": "dft", "run_in": "r²SCAN+rVV10", "by_quantity": ["Debye temperature, longitudinal speed of sound, transverse speed of sound: r²SCAN+rVV10, from the elastic constants"], "in_general": "The elastic constants, from strained cells in the ground state's own method, give the speeds and the Debye temperature. Cahill's model gives the conductivity of a glass, and Slack's formula a rough one for the crystal, with no scattering calculated and the anharmonicity guessed from Poisson's ratio. In our test on 51 measured crystals, with r²SCAN's elastic constants, Slack's was typically off by a factor of 2.6, either way. The ground state's own program gives the stresses. Our own scripts fit the elastic constants to them, and apply the published formulas."}, "values": {"longitudinal_sound_speed_of_a_polycrystal_in_km/s": 3.58, "shear_sound_speed_of_a_polycrystal_in_km/s": 1.9, "Debye_mean_of_the_sound_speeds_in_km/s": 2.12, "highest_sound_speed_in_any_direction_in_km/s": 3.61, "lowest_sound_speed_in_any_direction_in_km/s": 1.84, "acoustic_impedance_of_a_polycrystal_in_MRayl": 48.1, "Debye_temperature_from_the_elastic_constants_in_K": 219, "least_lattice_thermal_conductivity_at_300_K_by_Cahill's_model_in_W/(m_K)": 0.48, "lattice_thermal_conductivity_at_300_K_by_Slack's_formula_in_W/(m_K)": null}, "structure": {"cell": {"a": 6.59}, "sites": [["Lu", "4a", 0, 0, 0], ["Pt", "4c", 0.25, 0.25, 0.25], ["Bi", "4b", 0.5, 0.5, 0.5]], "relaxed_in": "r²SCAN+rVV10", "starting_structure": "a calculated one from the Materials Project"}, "notes_on_the_results": {"notes": ["Sound, from the elastic constants by the DFT code's r²SCAN+rVV10: in a polycrystal 3.58 km/s lengthwise and 1.90 in shear, from a bulk modulus of 108 GPa, a shear modulus of 48.4 GPa and a density of 13.44 g/cm³. Its acoustic impedance is 48.1 MRayl.", "The three waves' speeds in km/s are 3.54, 1.94 and 1.94 along a. Over all directions they range from 1.84 to 3.61.", "Debye temperature: 219 K, from a mean speed of 2.12 km/s, which is over the single crystal's directions and weights the slowest waves most.", "Cahill's model gives 0.48 W/(m K) at 300 K for the conductivity that its lattice would have as a glass, which is roughly the least that it could have.", "In r²SCAN+rVV10 it is a metal, whose electrons carry and scatter heat, so Slack's estimate is left out."]}, "run_times": {"this_calculation": ["r²SCAN+rVV10 relaxation in a fixed cell for the elastic constants, 2 runs (3 atoms, 16×16×16 k-mesh, 5 steps): 2.4 to 2.6 min each on 16 vCPUs (AMD EPYC)."]}}